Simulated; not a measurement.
{"material": "amorphous Sn₄₅Zn₂₈Ga₁₉In₈ oxide", "nominal_atomic_percent": {"Ga": 7.35, "In": 3.09, "O": 61.32, "Sn": 17.41, "Zn": 10.83}, "how_its_cells_were_made": "The learned potential PET-MAD-S 1.6 cooled 6 melts of about 97 atoms (starting temperature 3200 to 3800 K) at 71 to 83 K/ps, with its pressure corrected to DFT's, to 45% of their starting temperature, and then to 300 K in a few ps. VASP, in r²SCAN+rVV10 without spin, then relaxed each glass's atoms and volume at 0 K. Springs kept the hot anions from pairing. So fast a quench leaves more disorder than a real glass has, and the composition may really crystallise or unmix.", "cell": "Number 6 of 6. One cell's values scatter about the glass's.", "atoms_in_the_cell": {"Ga": 7, "In": 3, "O": 60, "Sn": 17, "Zn": 11}, "structure": {"method": "A learned potential's quench, last relaxed in r²SCAN+rVV10 by our DFT code.", "cubic_cell_side_angstrom": 10.753, "positions_angstrom": {"Ga": [[1.82, 5.29, 1.78], [4.18, 7.42, 7.65], [5.16, 10.18, 7.5], [9.84, 6.35, 2.63], [2.72, 2.91, 7.47], [10.6, 2.61, 9.49], [5.34, 8.86, 10.39]], "In": [[6.53, 2.32, 6.35], [10.18, 5.65, 10.16], [4.39, 1.35, 9.94]], "O": [[6.67, 8.16, 0.63], [4.68, 3.28, 5.82], [5.45, 6.03, 4.57], [3.51, 7.15, 5.93], [1.39, 2.15, 8.53], [8.03, 6.82, 6.93], [2.61, 3.68, 1.24], [6.39, 5.15, 1.96], [8.14, 2.83, 2.7], [5.32, 8.58, 8.54], [3.51, 6.14, 2.01], [0.28, 1.34, 0.15], [9.88, 4.26, 8.19], [10.04, 8.62, 6.36], [1.26, 6.17, 0.32], [0.35, 6.48, 5.54], [4.54, 5.53, 10.53], [9.3, 10.6, 1.59], [4.76, 8.84, 3.11], [2.64, 1.48, 6.19], [4.86, 2.83, 2.85], [5.23, 9.29, 5.93], [5.54, 1.01, 4.97], [7.61, 4.11, 5.67], [2.12, 2.86, 3.95], [7.31, 5.53, 9.51], [8.77, 9.66, 10.02], [2.74, 7.15, 8.69], [8.56, 5.95, 3.92], [1.07, 9.54, 1.46], [9.24, 1.66, 8.66], [7.95, 9.21, 4.74], [0.14, 1.85, 2.74], [10.2, 7.94, 3.59], [0.45, 5.13, 2.98], [0.18, 10.31, 4.54], [2.92, 5.32, 4.26], [7.81, 1.61, 0.25], [5.06, 5.69, 7.65], [0.86, 9.81, 9.07], [6.87, 3.43, 8.11], [5.43, 2.99, 0.16], [0.05, 0.79, 6.67], [3.11, 0.74, 0.79], [3.68, 8.66, 0.41], [2.29, 4.47, 6.65], [6.58, 0.06, 2.55], [1.94, 9.14, 6.72], [4.05, 3.05, 8.69], [2.27, 8.29, 3.53], [8.41, 1.49, 5.65], [2.86, 0.5, 3.32], [6.11, 0.96, 7.96], [10.18, 7.23, 8.89], [5.94, 10.64, 10.32], [9.13, 6.49, 1.01], [10.15, 3.68, 0.19], [10.55, 3.29, 5.32], [8.05, 9.99, 7.59], [3.6, 0.08, 8.4]], "Sn": [[4.15, 5.18, 5.93], [9.21, 10.44, 5.98], [8.06, 4.97, 7.64], [6.07, 9.94, 4.26], [8.93, 7.36, 5.24], [10.61, 10.14, 10.72], [9.41, 2.06, 1.38], [3.88, 1.99, 4.47], [1.03, 8.42, 5.12], [7.69, 0.53, 9.24], [1.97, 1.92, 1.97], [4.63, 4.38, 1.5], [1.14, 4.72, 4.93], [1.73, 0.18, 7.64], [5.51, 4.4, 9.25], [3.04, 9.68, 2.0], [3.92, 7.12, 3.81]], "Zn": [[9.82, 2.52, 6.98], [8.84, 3.1, 4.42], [6.89, 4.99, 3.81], [7.2, 6.32, 0.63], [7.54, 9.78, 1.19], [0.82, 1.46, 4.79], [10.38, 9.73, 2.84], [1.09, 7.94, 8.29], [3.03, 6.85, 10.55], [6.47, 1.93, 1.89], [8.76, 8.35, 8.35]]}}, "density": {"method": "The volume that VASP's r²SCAN+rVV10 gave after the learned potential's quench.", "known_error": "It was 4% from the measured density (root mean square) in 45 oxide glasses and dense films.", "g_per_cm3": 6.05}, "thermal_conductivity": {"method": "Calculated by the harmonic theory of Allen and Feldman, in r²SCAN+rVV10 without spin, by our plane-wave PAW DFT code. That relaxed the cell's atoms again at its volume, to 0.003 eV/Å, and found its force constants by perturbation theory, at 500 eV and Γ. They were interpolated to 4×4×4 wavevectors, with the long-ranged forces of the Born charges. A mode's diffusivity sums its couplings to the others by the heat flux, and we gave that sum's delta function a Gaussian's standard deviation of 1 meV, which is four spacings of the lower half of the modes. The modes have Bose–Einstein statistics, and the structure is frozen at every temperature. Anharmonicity, the long free paths of sound waves, any electrons' heat and a film's interfaces are left out.", "known_error": "It usually reads low, and it failed its check on films. For about 55 bulk oxide glasses at room temperature, it gave a median 0.8 of the measured value, and 0.65 to 1.1 for eight in ten. About a quarter of those were measured as diffusivities, which we multiplied by our own heat capacities. For 19 oxide and nitride films the median was 0.8 too, but that range was 0.5 to 1.6, and it predicted the changes between one laboratory's films no better than assuming none. In–Zn and In–Ga–Zn oxides read 0.45 to 0.75, and no oxide of Hf or Zr could be checked. Other temperatures are nearly unchecked, and the cold values can be much lower still, as Si₃N₄'s was at 100 K.", "at_300_k_w_per_m_k": 0.78, "along_x_y_and_z_at_300_k_w_per_m_k": [0.756, 0.761, 0.822], "by_temperature_w_per_m_k": {"100 K": 0.442, "150 K": 0.578, "200 K": 0.671, "250 K": 0.735, "300 K": 0.78, "400 K": 0.835, "500 K": 0.866, "600 K": 0.884}}, "dielectric_response": {"method": "Perturbation theory in r²SCAN+rVV10 by our DFT code, on a shifted 2×2×2 mesh, with the ions' part from the harmonic modes at Γ. One soft mode can dominate that part in a cell.", "known_error": "These weren't themselves checked against measurements. In 356 oxide cells both constants were a median 2% above those of a method in VASP, whose static constant erred by about 25% against measured oxides. That one was 1.6 to 1.8 times too high for five of nine films with much La or Zr, and only 0.4 to 0.6 of the four highest measured constants, those of Nb₂O₅, SrTa₂O₆, LaLuO₃ and a bismuth borate.", "electronic_dielectric_constant": 4.11, "static_dielectric_constant": 14.6, "mean_born_charges_e": {"Ga": 2.89, "In": 3.34, "O": -2.04, "Sn": 3.98, "Zn": 2.23}}, "run_times": ["r²SCAN+rVV10 relaxation, perturbation theory with a field and Allen–Feldman sums in our DFT code (98 atoms): 633 s on 16 vCPUs (AMD EPYC)."]}